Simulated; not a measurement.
{"material": "amorphous SiO₂/largely crystalline HfO₂ with an oxide layer of 75% Gd and 25% V", "family": "dipole layers between amorphous silica and largely crystalline hafnia", "design": {"dopant": "V", "codopant": "Gd", "share": 75}, "added_cations_1e14_per_cm2": {"Gd": 5.44, "V": 1.81}, "method": "Learned potentials made this structure. NEP89 quenched the two films, and PET-MAD relaxed them, and then, with every mass set to 25 u, melted the middle of the stack at 5000 K, held it at 3200 K for 4.5 ps, cooled it to 1400 K in 9 ps and then to 100 K, and relaxed it. r²SCAN in VASP at 420 eV (PAW, Γ point, dipole correction) then relaxed it for up to 12 steps, towards 0.12 eV/Å. Atoms tagged 0 stayed where the potentials put them, and those tagged 2 moved as one body. A threshold shift is the vacuum step of a blank, which is the same stack with a layer of HfO₂, less this stack's. The learned potential is poor for open 4f shells, so it melted Y in place of Gd, and only the DFT relaxation tells the two apart. There Gd is trivalent, with its 4f electrons held in the core, so their levels are left out of the gap. Our DFT code has no PAW file of Eu, Gd or Yb with 4f in the core, so VASP calculated these cells. The undoped ones are our DFT code's.", "check_against_measurements": "This method missed its check: for six elements, differences between mean shifts were 0.32 V off, where 0.25 was allowed and predicting no change gives 0.44. That supports a large change's direction, and not its size. The other quantities are unchecked. Measured with Gd alone, in other stacks: about −0.35 V from a cap of unknown dose, though +0.11 V without the gate's silicon overlayer (Caraveo-Frescas et al., Applied Physics Letters, 2012). No measured shift was compared for V.", "limits": "There is no silicon channel, gate metal or fixed charge, and the layer was put at the interface by hand. The potentials have no explicit long-range electrostatics. PET-MAD's energies favour large dipoles more than r²SCAN's do, so it probably exaggerates differences between layers. The slab's free faces can set its gap. The melt's height is fixed by an assumed volume for each oxide, which the added thickness mostly repeats.", "note": "This is one small glass. Its step scatters from glass to glass by 0.6 to 1.2 V, depending on the layer, so only the mean of many is a prediction. A state's shares are of its weight inside VASP's PAW spheres, and another division would give other shares.", "zero_of_the_shifts": "The blank only adds HfO₂ to HfO₂, which should shift nothing, yet its vacuum step lies 0.26 ± 0.05 V from that of the stack with no layer, for an unknown cause. So the zero of these shifts is unsure by about that much, and those from the blank were mostly more negative than the measured ones.", "threshold_shift_of_all_cells_V": {"mean": -0.349, "standard_error": 0.066, "cells": 128, "mean_from_the_stack_with_no_layer": -0.084}, "r2SCAN": {"vacuum_step_hafnia_less_silica_eV": -1.299, "slab_gap_eV": 1.852, "highest_filled_state_shares": {"O": 0.92, "Si": 0.0, "Hf": 0.0, "V": 0.0, "Gd": 0.07}, "lowest_empty_state_shares": {"O": 0.17, "Si": 0.0, "Hf": 0.02, "V": 0.78, "Gd": 0.03}, "threshold_shift_V": 0.154, "largest_force_left_eV_per_angstrom": 0.622, "dopants": {"Gd": {"effective_coordination_number": 5.78, "oxygen_bond_angstrom": 2.308, "share_of_its_oxygens_on_Si": 0.31, "share_of_its_oxygens_on_Hf": 0.65}, "V": {"effective_coordination_number": 4.05, "oxygen_bond_angstrom": 1.753, "share_of_its_oxygens_on_Si": 0.11, "share_of_its_oxygens_on_Hf": 0.67}}, "Si_O_Si_bridges": 44, "oxygens_on_one_Si": 8, "O_O_bonds": 0}, "structure_from_the_learned_potentials": {"cell_angstrom": [10.5, 10.5, 29.0], "elements": "O O O O O O O O O Si O O Si Si O Si Si Si O O O O O O O Si O O O O O Si O O O O O O O O O O Si Si Si O Si O O O Si O O O Si Si O O Si Si Si O Si O Si Si O O Si O Si Si O Hf O O Hf Hf Hf O O Hf Hf O O O O Hf O O O O Hf Hf Hf Hf Hf O O O O Hf Hf O O O Hf O Hf O O O Hf Hf O O Hf O O Hf O Hf O O O Hf Hf O O O O O O Hf O O O O O O O O O O V Gd Gd Gd O O O O O Gd O Gd Gd O V O O O O O O O", "tags": "0110111011010100010100100010011100100001110011011111110100010000010011112111221212211112112211111122211222221222112122222212122111112212221211111111111111111111111111", "positions_angstrom": [[2.528, 2.356, 7.587], [2.277, 8.23, 10.861], [9.333, 0.684, 10.234], [9.384, 2.866, 5.314], [2.461, 2.839, 12.167], [0.078, 3.947, 11.939], [8.121, 1.936, 12.374], [5.701, 1.542, 7.972], [4.14, 1.928, 10.228], [2.369, 8.674, 9.3], [9.777, 0.232, 5.584], [10.364, 6.524, 11.765], [1.121, 2.605, 8.361], [7.917, 1.089, 10.992], [4.651, 5.591, 5.044], [5.046, 5.304, 8.198], [5.757, 1.38, 6.359], [10.09, 9.922, 9.472], [10.267, 6.33, 7.399], [7.035, 7.268, 15.719], [6.161, 8.542, 7.702], [0.676, 4.146, 8.204], [7.554, 2.366, 14.961], [8.3, 8.687, 6.032], [2.06, 7.514, 8.185], [2.782, 2.344, 5.968], [2.436, 0.287, 11.624], [6.246, 7.569, 5.259], [6.214, 5.723, 7.166], [9.681, 8.55, 10.212], [1.233, 9.888, 9.224], [9.569, 5.134, 11.375], [2.756, 3.814, 5.28], [6.211, 10.37, 5.885], [7.189, 10.246, 11.469], [10.495, 1.789, 7.519], [9.468, 9.701, 8.038], [2.093, 6.323, 5.875], [4.251, 1.66, 5.746], [3.943, 9.089, 9.066], [1.463, 2.126, 9.872], [6.266, 8.218, 10.338], [6.706, 8.83, 6.205], [8.045, 3.649, 5.9], [1.965, 9.252, 12.108], [5.736, 1.139, 13.628], [3.29, 5.213, 5.863], [8.271, 8.008, 12.307], [6.869, 1.988, 10.139], [4.775, 6.621, 9.071], [1.198, 3.457, 12.99], [5.436, 3.978, 9.076], [4.099, 0.913, 15.896], [8.179, 5.08, 12.115], [1.117, 7.121, 6.914], [6.902, 2.242, 13.423], [1.428, 1.684, 5.319], [7.371, 4.934, 5.072], [9.78, 4.975, 8.166], [2.663, 1.77, 10.932], [6.162, 5.963, 5.561], [6.855, 2.518, 5.924], [9.676, 9.382, 6.467], [8.59, 4.231, 7.34], [10.389, 1.69, 5.888], [5.31, 8.16, 9.038], [3.717, 4.89, 7.393], [0.492, 8.458, 6.222], [6.856, 8.704, 11.778], [9.379, 5.117, 9.734], [5.488, 2.369, 9.362], [9.803, 8.029, 11.727], [3.551, 9.146, 23.956], [1.902, 1.472, 15.92], [2.335, 1.095, 17.864], [5.379, 0.426, 18.319], [1.802, 2.745, 23.526], [1.803, 7.994, 23.523], [5.272, 6.791, 16.47], [7.054, 6.705, 23.892], [3.111, 10.184, 20.168], [3.551, 5.33, 22.425], [5.302, 7.993, 23.524], [5.817, 3.083, 17.926], [0.438, 6.307, 16.704], [10.292, 0.985, 16.275], [7.022, 5.568, 20.307], [0.056, 0.08, 22.425], [10.034, 8.673, 15.807], [8.673, 5.968, 18.208], [0.05, 3.895, 23.949], [5.301, 9.46, 22.136], [1.932, 1.497, 19.808], [5.522, 1.908, 19.683], [7.222, 4.37, 18.611], [8.993, 6.944, 16.402], [5.518, 6.989, 19.801], [3.21, 3.279, 15.364], [0.053, 6.706, 23.892], [3.553, 1.455, 23.898], [1.803, 4.209, 22.134], [7.02, 9.647, 18.71], [3.771, 9.977, 17.412], [8.804, 9.464, 22.132], [1.804, 1.483, 21.944], [8.805, 6.735, 21.938], [8.802, 2.743, 23.519], [0.053, 9.147, 23.95], [9.115, 1.732, 19.754], [7.049, 3.894, 23.945], [5.299, 1.481, 21.938], [7.053, 1.454, 23.889], [9.039, 7.154, 19.907], [2.145, 8.33, 20.014], [5.302, 6.732, 21.94], [2.044, 10.074, 15.766], [5.3, 2.744, 23.519], [8.802, 4.212, 22.131], [8.808, 1.484, 21.936], [0.052, 5.329, 22.424], [1.805, 6.731, 21.94], [7.052, 0.078, 22.423], [7.19, 8.193, 20.104], [3.552, 3.896, 23.951], [2.37, 8.571, 18.017], [7.051, 5.329, 22.424], [3.552, 0.078, 22.429], [0.379, 2.787, 19.496], [0.102, 0.416, 20.34], [1.093, 3.639, 16.599], [5.35, 8.394, 18.234], [3.651, 2.498, 19.972], [1.805, 9.458, 22.132], [8.804, 7.996, 23.52], [7.029, 0.381, 20.309], [3.552, 6.704, 23.896], [0.052, 1.454, 23.895], [5.3, 4.21, 22.129], [8.772, 5.235, 15.247], [7.053, 9.145, 23.949], [8.878, 3.387, 17.85], [0.195, 8.153, 19.881], [7.836, 10.24, 15.893], [10.293, 5.541, 20.309], [9.23, 10.085, 16.646], [0.141, 4.715, 18.38], [4.62, 9.827, 14.11], [5.4, 2.856, 15.67], [4.221, 8.524, 15.91], [5.692, 5.798, 18.178], [5.836, 8.409, 12.972], [1.599, 4.83, 13.926], [7.327, 2.917, 20.015], [1.761, 7.974, 15.875], [2.763, 8.872, 13.432], [7.067, 5.618, 13.846], [9.415, 3.08, 15.619], [6.134, 3.66, 13.39], [2.182, 4.603, 15.559], [3.531, 6.875, 20.025], [0.352, 9.067, 12.444], [8.614, 0.489, 18.268], [0.745, 2.43, 14.186], [5.531, 5.106, 15.487], [3.054, 5.958, 16.116], [8.584, 8.533, 17.864]]}, "structure_after_r2SCAN": {"cell_angstrom": [10.5, 10.5, 29.0], "elements": "O O O O O O O O O Si O O Si Si O Si Si Si O O O O O O O Si O O O O O Si O O O O O O O O O O Si Si Si O Si O O O Si O O O Si Si O O Si Si Si O Si O Si Si O O Si O Si Si O Hf O O Hf Hf Hf O O Hf Hf O O O O Hf O O O O Hf Hf Hf Hf Hf O O O O Hf Hf O O O Hf O Hf O O O Hf Hf O O Hf O O Hf O Hf O O O Hf Hf O O O O O O Hf O O O O O O O O O O V Gd Gd Gd O O O O O Gd O Gd Gd O V O O O O O O O", "tags": "0110111011010100010100100010011100100001110011011111110100010000010011112111221212211112112211111122211222221222112122222212122111112212221211111111111111111111111111", "positions_angstrom": [[2.528, 2.356, 7.587], [2.271, 8.282, 10.812], [9.469, 0.88, 10.098], [9.384, 2.866, 5.314], [2.716, 2.921, 12.025], [0.464, 4.166, 11.548], [8.335, 2.216, 12.199], [5.701, 1.542, 7.972], [4.241, 1.855, 10.18], [2.385, 8.705, 9.254], [9.777, 0.232, 5.584], [10.444, 6.688, 11.636], [1.121, 2.605, 8.361], [8.081, 1.263, 10.909], [4.651, 5.591, 5.044], [5.046, 5.304, 8.198], [5.757, 1.38, 6.359], [10.161, 10.056, 9.408], [10.267, 6.33, 7.399], [7.29, 7.94, 15.469], [6.161, 8.542, 7.702], [0.676, 4.146, 8.204], [7.838, 2.879, 14.74], [8.3, 8.687, 6.032], [2.06, 7.514, 8.185], [2.782, 2.344, 5.968], [2.585, 0.306, 11.651], [6.246, 7.569, 5.259], [6.214, 5.723, 7.166], [9.713, 8.76, 10.238], [1.295, 9.952, 9.131], [9.769, 5.238, 11.29], [2.756, 3.814, 5.28], [6.211, 10.37, 5.885], [7.456, 10.386, 11.429], [10.495, 1.789, 7.519], [9.468, 9.701, 8.038], [2.093, 6.323, 5.875], [4.251, 1.66, 5.746], [3.956, 9.099, 9.021], [1.529, 2.096, 9.854], [6.255, 8.406, 10.349], [6.706, 8.83, 6.205], [8.045, 3.649, 5.9], [2.044, 9.26, 12.099], [6.022, 1.505, 13.429], [3.29, 5.213, 5.863], [8.285, 8.071, 12.247], [6.951, 2.06, 10.069], [4.85, 6.621, 9.116], [1.528, 3.799, 12.686], [5.442, 3.987, 9.071], [4.338, 1.438, 15.676], [8.566, 5.031, 12.256], [1.117, 7.121, 6.914], [7.135, 2.661, 13.233], [1.428, 1.684, 5.319], [7.371, 4.934, 5.072], [9.78, 4.975, 8.166], [2.769, 1.766, 10.869], [6.162, 5.963, 5.561], [6.855, 2.518, 5.924], [9.676, 9.382, 6.467], [8.59, 4.231, 7.34], [10.389, 1.69, 5.888], [5.325, 8.182, 9.042], [3.717, 4.89, 7.393], [0.492, 8.458, 6.222], [6.904, 8.925, 11.752], [9.353, 5.196, 9.709], [5.546, 2.385, 9.339], [9.854, 8.166, 11.703], [3.97, 10.054, 23.593], [2.184, 2.052, 15.55], [2.566, 1.674, 17.502], [5.794, 1.268, 18.002], [2.221, 3.653, 23.162], [2.222, 8.902, 23.16], [5.546, 7.448, 16.145], [7.473, 7.613, 23.529], [3.532, 10.952, 19.763], [3.97, 6.238, 22.062], [5.722, 8.901, 23.161], [6.216, 3.901, 17.679], [0.675, 7.098, 16.325], [10.586, 1.65, 15.996], [7.431, 6.435, 19.975], [0.475, 0.988, 22.062], [10.23, 9.434, 15.455], [9.033, 6.733, 17.904], [0.469, 4.804, 23.586], [5.72, 10.368, 21.773], [2.313, 2.272, 19.414], [5.947, 2.731, 19.38], [7.614, 5.188, 18.327], [9.246, 7.676, 16.097], [5.926, 7.84, 19.469], [3.534, 3.786, 15.035], [0.472, 7.614, 23.529], [3.973, 2.364, 23.535], [2.222, 5.117, 21.771], [7.427, 10.496, 18.36], [4.191, 10.669, 17.29], [9.224, 10.372, 21.769], [2.224, 2.391, 21.581], [9.225, 7.643, 21.575], [9.221, 3.651, 23.155], [0.472, 10.056, 23.586], [9.542, 2.605, 19.409], [7.469, 4.802, 23.582], [5.718, 2.389, 21.575], [7.473, 2.362, 23.526], [9.435, 8.018, 19.551], [2.501, 9.128, 19.738], [5.721, 7.64, 21.577], [2.245, 10.822, 14.854], [5.72, 3.652, 23.156], [9.221, 5.121, 21.768], [9.227, 2.392, 21.573], [0.471, 6.237, 22.06], [2.224, 7.639, 21.577], [7.472, 0.986, 22.06], [7.586, 9.046, 19.757], [3.972, 4.805, 23.588], [2.668, 9.339, 17.734], [7.471, 6.238, 22.06], [3.972, 0.987, 22.066], [0.835, 3.6, 19.117], [0.529, 1.295, 20.021], [1.402, 4.412, 16.165], [5.732, 9.231, 17.945], [4.041, 3.246, 19.551], [2.224, 10.366, 21.769], [9.223, 8.904, 23.157], [7.403, 1.236, 19.97], [3.971, 7.612, 23.532], [0.472, 2.363, 23.532], [5.719, 5.119, 21.766], [8.985, 5.902, 15.079], [7.472, 10.054, 23.586], [9.259, 4.114, 17.618], [0.555, 9.062, 19.655], [7.949, 10.917, 15.98], [10.732, 6.433, 19.956], [9.53, 10.779, 16.416], [0.548, 5.539, 18.025], [4.554, 10.406, 13.836], [5.717, 3.357, 15.528], [4.418, 9.2, 15.733], [6.064, 6.604, 17.884], [5.885, 8.763, 12.952], [2.027, 5.246, 13.4], [7.734, 3.772, 19.737], [2.051, 8.693, 15.549], [2.877, 8.785, 13.36], [7.276, 6.077, 13.614], [9.693, 3.768, 15.308], [6.3, 4.055, 13.203], [2.551, 5.183, 15.087], [3.946, 7.703, 19.708], [0.426, 9.145, 12.465], [9.115, 1.206, 18.083], [0.964, 2.979, 13.963], [5.808, 5.686, 15.299], [3.328, 6.58, 15.682], [9.033, 9.255, 17.627]]}, "run_times": ["melt and quench of 2 cells with the learned potential PET-MAD, 64 runs (166 atoms): 2,123 to 7,068 s each on 4 vCPUs (AMD EPYC, Intel Xeon).", "r²SCAN relaxation in VASP, 128 runs (166 atoms): 1,186 to 7,533 s each on 16 vCPUs (AMD EPYC, Intel Xeon).", "HSE06 single point in VASP, 4 runs (166 atoms): 1,596 to 2,105 s each on 16 vCPUs (AMD EPYC)."]}